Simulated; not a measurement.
{"formula": "FeNiRh2", "space_group": "P4/mmm", "property": "magnetic ground state among collinear orders", "method": {"name": "r²SCAN", "program": "dft", "known_error": "On metals of V to Ni other than oxides and halides in our tests, it told rightly whether a magnet has a net moment or is an antiferromagnet in 82 of 96, made strong magnets' net moments 14% too large on average, and gave moments to 13 of 22 that have no magnetic order. Its competing phases and elements may have used any of our builds. Put on one zero, their energies agreed within 0.13 meV per atom in nine of ten, but about one magnetic run in fifty ended in another state."}, "notes": ["The moments are spins alone, and a site's is that within a sphere whose radius is about 0.4 of its atom's shortest bond.", "Moments that are too large can reverse the polarisation's sign, as they do in iron.", "r²SCAN puts the magnetic metals Cr, Fe and Co too low in energy beside many of their compounds, so one that has been made can seem unstable, most of all where that element is among its competing phases.", "In our tests r²SCAN made most magnetic metals' net moments too large, a few by over half. A weak moment can be several times too large, and even a large one may not be real."], "caution": "Some of these results are doubtful; see the notes after them.", "values": {"magnetic_order": "ferromagnetic", "kind_of_order_is_decided_in_this_method": true, "net_moment_μB_per_formula_unit": 5.4, "magnetisation_T": 1.23, "site_moments_μB": {"Fe": 3.31, "Ni": 0.84, "Rh": 0.75}, "spin_polarisation_at_fermi_level_percent": -23, "list_of_orders": [{"order": "parallel spins", "energy_meV_per_magnetic_atom": 0}, {"order": "spins opposed in half of the Fe–Fe pairs at 3.58 Å and none at 3.78 Å", "energy_meV_per_magnetic_atom": 15.9}, {"order": "spins opposed in none of the Fe–Fe pairs at 3.58 Å and all at 3.78 Å", "energy_meV_per_magnetic_atom": 43}, {"order": "spins opposed in none of the Fe–Fe pairs at 3.58 Å and half at 3.78 Å", "energy_meV_per_magnetic_atom": 58}, {"order": "spins opposed in all of the Fe–Fe pairs at 3.58 Å and none at 3.78 Å", "energy_meV_per_magnetic_atom": 67}]}, "structure": {"cell": {"a": 3.776, "c": 3.585}, "sites": [["Fe", "1a", 0, 0, 0], ["Ni", "1c", 0.5, 0.5, 0], ["Rh", "2e", 0, 0.5, 0.5]], "relaxed_in": "r²SCAN", "starting_structure": "a calculated one from the Alexandria database"}, "ground_state": {"method": "r²SCAN", "program": "dft", "energy_above_hull_meV_per_atom": 36}, "notes_on_the_results": {"notes": ["By their coarse meshes of k-points, the list's energies can be several meV off.", "The polarisation is averaged over about 0.1 eV, and is negative since it favours the minority spin.", "This is the lowest state found from nine collinear starts. The list's distances and energies, per Fe or Ni atom, are from rougher runs with fewer k-points, on the structure relaxed from parallel spins. With the two compared states relaxed and with the full k-points, the best other state of short period (spins opposed in none of the pairs at 3.58 Å and all at 3.78 Å) lies 30 meV per Fe or Ni atom higher. An order that turns over less often, as with two layers up and two down, or unevenly, as with one spin in four, lies closer to parallel spins, at +11.8 meV per Fe or Ni atom with the full k-points, but isn't counted as the best other state. The list leaves out further states, from +73 up.", "The best other state, which lay at +43 meV per Fe or Ni atom in the rougher runs, has relaxed into a structure that differs from the ground state's by a strain of up to 3.2%. A start with parallel spins that is relaxed from there reaches no clearly lower form.", "The ground state leaves out spin–orbit coupling, which is strong on Rh, and can change or remove the moments, and with them the order and any gap."]}}